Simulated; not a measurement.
{"formula": "Ba4Zr3S10", "space_group": "I4/mmm", "property": "Seebeck coefficient against doping and temperature", "of": {"carriers": "holes"}, "method": {"name": "Boltzmann equation at a constant relaxation time, on HSE06's bands with spin–orbit coupling, as our own script fitted them to its levels and r²SCAN's", "program": "The DFT code and BoltzTraP2 26.3.1", "known_error": "In our tests on 16 doped crystals with gaps under 1 eV in r²SCAN, it missed 66 measured coefficients by 20 μV/K in the median, and nine in ten by under 70. Our checks add no k-points between the lines that a note describes, so a value can occasionally be off by several times what they show, above all where many bands cross near an edge, as in a supercell."}, "notes": ["Each mass is that of one parabolic band with as many holes and the same conductivity or Seebeck coefficient. Those are of the holes alone, and count the undoped crystal's own among them.", "While one sign of carrier conducts, the coefficient depends on how the relaxation time changes with energy, and not on its length. The second set of values has scattering in proportion to the density of states, which in doped crystals missed measurements by more, nearly always falling short, and sometimes had the wrong sign.", "Doping only moves the Fermi level in the static crystal's bands, which is crude at 10²¹ per cm³. Phonon drag and polarons are left out, and whether the crystal can be so doped or so heated isn't calculated."], "caution": "Some of these results are doubtful; see the notes after them.", "values": {"net_doping_per_cm3": [1e+18, 1e+19, 1e+20, 1e+21], "seebeck_coefficient_microvolt_per_K": {"300 K": [632, 436, 253, 96], "600 K": [727, 528, 332, 140], "900 K": [658, 565, 368, 171]}, "seebeck_coefficient_with_scattering_by_density_of_states_microvolt_per_K": {"300 K": [537, 341, 167, 112], "600 K": [696, 499, 309, 152], "900 K": [103, 545, 360, 170]}, "seebeck_coefficient_by_axis_microvolt_per_K": {"a": {"300 K": [661, 464, 276, 101], "600 K": [739, 540, 342, 144], "900 K": [656, 571, 374, 174]}, "c": {"300 K": [541, 344, 155, null], "600 K": [631, 432, 236, null], "900 K": [683, 487, 290, 119]}}, "conductivity_over_relaxation_time_1e18_per_ohm_m_s": {"300 K": [0.017, 0.17, 1.6, 14], "600 K": [0.015, 0.15, 1.4, 14], "900 K": [0.015, 0.14, 1.4, 14]}, "conductivity_over_relaxation_time_by_axis_1e18_per_ohm_m_s": {"a": {"300 K": [0.019, 0.19, 1.9, 19], "600 K": [0.019, 0.19, 1.9, 20], "900 K": [0.021, 0.2, 2.0, 20]}, "c": {"300 K": [0.012, 0.12, 0.92, null], "600 K": [0.0048, 0.048, 0.43, null], "900 K": [0.0031, 0.031, 0.29, 1.9]}}, "undoped_seebeck_coefficient_microvolt_per_K": {"600 K": -750, "900 K": -504}, "undoped_seebeck_coefficient_with_scattering_by_density_of_states_microvolt_per_K": {"600 K": -1019, "900 K": -687}, "undoped_seebeck_coefficient_by_axis_microvolt_per_K": {"a": {"600 K": -779, "900 K": -518}, "c": {"600 K": 1170, "900 K": 808}}, "undoped_conductivity_over_relaxation_time_1e18_per_ohm_m_s": {"600 K": 0.00014, "900 K": 0.011}, "undoped_conductivity_over_relaxation_time_by_axis_1e18_per_ohm_m_s": {"a": {"600 K": 0.00021, "900 K": 0.016}, "c": {"600 K": 6.5e-06, "900 K": 0.00033}}, "undoped_carriers_of_each_sign_per_cm3": {"600 K": 1300000000000000.0, "900 K": 1e+17}, "fermi_level_below_the_valence_band_top_eV": {"300 K": [-0.12, -0.06, 0.01, 0.1], "600 K": [-0.31, -0.19, -0.06, 0.09], "900 K": [-0.5, -0.33, -0.14, 0.07]}, "conductivity_mass_in_electron_masses": {"300 K": [1.6, 1.7, 1.8, 2.0], "600 K": [1.9, 1.9, 2.0, 2.0], "900 K": [2.0, 2.0, 2.0, 2.0]}, "seebeck_mass_in_electron_masses": {"300 K": [2.9, 3.0, 3.2, 3.4], "600 K": [3.0, 3.0, 3.0, 2.8], "900 K": [2.7, 2.7, 2.7, 2.5]}, "highest_power_factor_over_relaxation_time_1e10_W_per_m_K2_s": {"300 K": 15, "600 K": 28, "900 K": 41}, "doping_at_that_power_factor_per_cm3": {"300 K": 5e+20, "600 K": 7e+20, "900 K": 1e+21}, "seebeck_coefficient_at_that_power_factor_microvolt_per_K": {"300 K": 143, "600 K": 172, "900 K": 171}, "gap_of_these_bands_eV": 1.18}, "structure": {"cell": {"a": 5.001, "c": 35.61}, "sites": [["Ba", "4e", 0, 0, 0.3001], ["Ba", "4e", 0, 0, 0.4322], ["Zr", "2a", 0, 0, 0], ["Zr", "4e", 0, 0, 0.143], ["S", "4c", 0, 0.5, 0], ["S", "4e", 0, 0, 0.0705], ["S", "4e", 0, 0, 0.2132], ["S", "8g", 0, 0.5, 0.1392]], "relaxed_in": "r²SCAN+rVV10", "starting_structure": "a calculated one from the Materials Project"}, "ground_state": {"method": "r²SCAN+rVV10", "program": "dft", "energy_above_hull_meV_per_atom": 13, "magnetic_order": "none"}, "notes_on_the_results": {"notes": ["The bands are r²SCAN's, corrected by a fit to HSE06's own levels at 36 k-points. Near the edges the fit misses a point that is left out of it by about 6 meV, on average.", "The bands have a gap of 1.18 eV, against a gap of 0.74 eV in r²SCAN with spin–orbit coupling.", "The sums count the calculated bands' states within 1.2 eV of the band edges, with BoltzTraP2's limit on the Fermi function's argument (fd._FD_XMAX) set to 60. For the second set, our script finds the mean squared velocity at each energy in bins of 0.005 meV, on up to eight randomly shifted k-meshes.", "BoltzTraP2 interpolated the bands from 401 k-points that symmetry leaves distinct, and misses further points near the edges by about 1 meV. The crystal's lattice planes lie up to 17.8 Å apart, so each k-point near a band edge was put on a line of 16 across the zone, at right angles to those planes. As a check, the sums were repeated with lines of half as many, and with a Fourier series that is smoother from one line to the next, each time with other random shifts. That changes the given tables of Seebeck coefficients and conductivities by 5% or less, with a coefficient's size taken as at least 86 μV/K and at most 500. Any that it changes by over 5%, or doesn't give, is null, as is an axis's coefficient wherever its conductivity is. So is any mass or power factor that rests on one, or itself changes by over 10%, or whose best doping isn't settled.", "The undoped crystal's own electrons and holes change the coefficient by 10 μV/K or more up to 10¹⁸ per cm³ at 900 K, and the second set's often at heavier doping and lower temperature too. Those values hang on the gap, and on giving electrons and holes the same relaxation time.", "The undoped values hang on the gap, and the coefficient above all on the assumption that electrons and holes have the same relaxation time. At 600 K they hold only for a perfect crystal, since a real one's defects can outnumber so few carriers. At 300 K so few carriers cross the gap that they aren't given.", "The values without an axis are for grains of all orientations side by side. It can conduct under 5% as well along c as it does at best, so the coefficient there is of little use, and a few carriers of the other sign can set it.", "The highest power factor is sought among the dopings of 10¹⁷ to 10²¹ per cm³ that give the coefficient the carriers' own sign, and leave the Fermi level within 0.5 eV of the gap. At 900 K it is still rising at one of those limits.", "The remaining notes are on the crystal's structure and ground state.", "At its size, the gap in r²SCAN+rVV10 is typically 20 to 40% too narrow, by our tests, and can be under half the real one."]}, "run_times": {"this_property": ["r²SCAN single point, 2 runs (17 atoms): 8 s (25 k-points) and 24 s (128 k-points) on 4 vCPUs (AMD EPYC).", "r²SCAN single point with band energies (17 atoms, 49 k-points, bands at 44 k-points): 10 s on 16 vCPUs (AMD EPYC).", "r²SCAN single point with band energies (17 atoms, 49 k-points, bands at 7 k-points): 18 s on 4 vCPUs (AMD EPYC).", "r²SCAN+SOC single point with band energies, 9 runs (17 atoms, 49 k-points): from 15 s (bands at 6 k-points) to 3.8 min (bands at 94 k-points) on 16 vCPUs, summing to 9.8 min.", "Gaussian-process model of a hybrid's correction to the bands, 3 runs: 2 s each on 4 vCPUs (AMD EPYC), summing to 6 s.", "HSE06+SOC single point with band energies, 5 runs (17 atoms, 25 k-points, bands at 6 k-points, light settings): 1.9 to 2.6 min each on 32 vCPUs (AMD EPYC), summing to 11 min.", "BoltzTraP2, band interpolation and Boltzmann transport, 3 runs (17 atoms, 14 bands): from 6 s (220 irreducible k-points) to 18 s (401 irreducible k-points) on 4 vCPUs (AMD EPYC), summing to 41 s.", "Together these used 8.4 vCPU-hours."]}}